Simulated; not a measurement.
{"formula": "Mo5Sb4", "space_group": "I4/m", "property": "optical response and colour of a metal", "method": {"name": "r²SCAN", "program": "dft", "known_error": "In our tests on 21 metals, its reflectance near 633 nm missed the measured one by 4 percentage points in the median, but by 19 to 28 in copper, TiN and AuAl₂, and in an earlier test by 38 in VN."}, "notes": ["The spectrum is that of independent particles, without local fields or spin–orbit coupling. The free electrons' damping isn't calculated, but taken as 0.1 eV. The transitions between bands are smeared by 0.1 eV, and their lifetimes, which would smooth peaks and dips, are left out.", "A reflectance is a flat surface's at normal incidence, and the colour is that of its mirror reflection in daylight. They and ε are means over polarisations. The film is free-standing and has that mean ε, and the sunlight is AM1.5G. The sphere is far smaller than the wavelength, and a value for a range is a mean over photon energy. The dip is the lowest clear local minimum from 390 to 750 nm, and its place is only rough.", "The lowest plasmon is taken as the first energy at which ε₁ rises through zero with an ε₂ under 2, or under 5 if that zero is sharp. The strongest peak of energy loss can lie far higher. Over 8 eV ε₁ often grazes zero, so the plasmon can be many eV wide, and another zero could have counted. Its energy hasn't been tested against measurement."], "values": {"unscreened_plasma_energy_of_free_electrons_eV": 2.73, "least_unscreened_plasma_energy_over_polarisations_eV": 2.22, "polarisation_of_plasmon_and_onset": "along c", "lowest_plasmon_eV": 20.19, "interband_onset_eV": null, "reflectance_percent": {"450 nm": 51, "550 nm": 48, "633 nm": 47, "650 nm": 47}, "permittivity_at_633_nm": {"ε1": 11, "ε2": 18}, "dip_in_reflectance": {"wavelength_nm": 690, "reflectance_percent": 46}, "interband_ε2": {"0.5 eV": 32, "0.75 eV": 33, "1 eV": 36, "1.25 eV": 25, "1.5 eV": 21, "2 eV": 18, "3 eV": 20, "5 eV": 14}, "colour_CIELAB": {"L*": 75, "a*": -1, "b*": -3, "C*": 3}, "sunlight_absorbed_by_an_opaque_piece_percent": 48, "daylight_through_a_10_nm_film_percent": 22, "width_of_hyperbolic_range_eV": 0.0, "absorption_of_a_small_sphere_in_water_um2_per_um3": {"400 to 700 nm": 9.5, "700 to 1350 nm": 4.7}, "mean_interband_ε2_from_800_to_2500_nm": 30}, "structure": {"cell": {"a": 10.153, "c": 3.458}, "sites": [["Mo", "2a", 0, 0, 0], ["Mo", "8h", 0.3088, 0.3852, 0], ["Sb", "8h", 0.0625, 0.289, 0]], "relaxed_in": "r²SCAN", "starting_structure": "a calculated one from the Alexandria database"}, "ground_state": {"method": "r²SCAN", "program": "dft", "energy_above_hull_meV_per_atom": 55, "magnetic_order": "none"}, "notes_on_the_results": {"notes": ["The free electrons' plasma energy is 2.73 eV (2.2 across c and 3.5 along c). The plasmon is given for light polarised along c, where the crystal conducts best. That polarisation's ε₁ first rises through zero at 0.74 eV, but with an ε₂ of 19 that is too damped to count as a plasmon. The lowest zero that is sharp, or has little loss, is the plasmon at 20.19 eV.", "Up to 8 eV, the mean ε₂ of the transitions between bands has local peaks of 37 at 0.9 eV and 22 at 2.5 eV. For light polarised along c, the ε₂ of the transitions between bands is already over 1 at 0.3 eV, the lowest energy that is looked at, so no onset is given. A clear window, in which it stays under 1 just above the plasmon, is looked for only where the plasmon lies under 5 eV.", "The absorption of a small sphere of it in water has no strong, clear peak between 0.5 and 5 eV, but rises to 37 μm² per μm³ by 5 eV. The sphere's plasmon needs ε₁ near −3.5 and a small ε₂.", "From 3.70 eV to 4.62 eV, ε₁ is negative for one polarisation and positive for another, and that is the widest of several such stretches. But to count as hyperbolic it has to be larger in size than ε₂ in both, and no such range is 0.05 eV wide. Within that stretch it comes nearest at 4.40 eV, where ε is 1.8 + 15i across c and −1.4 + 14i along c."]}, "run_times": {"this_property": ["r²SCAN single point with independent-particle optics (9 atoms, 324 k-points, 162-point k-mesh for the optics, 144 bands, k·p interpolation between the k-points): 74 s on 4 vCPUs (AMD EPYC)."]}}